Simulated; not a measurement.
{"formula": "Sc2Te3", "space_group": "P-1", "property": "Bader charges", "method": {"name": "r²SCAN+rVV10, with Bader's analysis of the density", "program": "our DFT code", "known_error": "In our tests on over 100 crystals, our DFT code's and VASP's mean charges of an element differed by 0.01 e in the median, and by about 0.3 e at most, in perchlorates, where our DFT code's match a calculation with all the electrons."}, "notes": ["A Bader charge is not an oxidation state: in a salt it's usually smaller, and in an alloy it also counts how the atoms share the space.", "Our own script averages the atoms' charges, and gives any maximum of the density on a bond between two like atoms of a non-metal or metalloid to those atoms.", "The values leave out spin–orbit coupling.", "The remaining notes are on the crystal's structure and ground state.", "With spin–orbit coupling a gap in r²SCAN+rVV10 is usually too narrow, so it needn't be nearer the real one than the gap without."], "caution": "The crystal's structure or ground state is in some doubt; see the notes after the results.", "values": {"mean_charges_e": {"Sc": 1.69, "Te": -1.12}, "mean_basin_volumes_Å3": {"Sc": 11.7, "Te": 41.8}}, "structure": {"cell": {"a": 7.132, "b": 7.134, "c": 13.719, "alpha": 94.88, "beta": 95.01, "gamma": 120.01}, "sites": [["Sc", "1a", 0, 0, 0], ["Sc", "1h", 0.5, 0.5, 0.5], ["Sc", "2i", 0.0821, 0.7492, 0.2458], ["Sc", "2i", 0.1693, 0.8359, 0.508], ["Sc", "2i", 0.3284, 0.6641, 0], ["Te", "2i", 0.042, 0.3739, 0.1272], ["Te", "2i", 0.1299, 0.1224, 0.3744], ["Te", "2i", 0.206, 0.5338, 0.6255], ["Te", "2i", 0.2926, 0.2917, 0.8751], ["Te", "2i", 0.3761, 0.0423, 0.1249], ["Te", "2i", 0.4507, 0.7869, 0.3745]], "relaxed_in": "r²SCAN+rVV10", "starting_structure": "a calculated one from the Materials Project"}, "ground_state": {"method": "r²SCAN+rVV10", "program": "our DFT code", "energy_above_hull_meV_per_atom": 0, "magnetic_order": "none"}, "notes_on_the_results": {"notes": ["The remaining notes are on the crystal's structure and ground state.", "The ground state's band edges weren't searched for again with spin–orbit coupling, so its gap with that may be too wide.", "In r²SCAN+rVV10, a gap as narrow as this crystal's is often half the real one, or less."]}, "run_times": {"this_property": ["Our DFT code, r²SCAN+rVV10 single point with Bader charges (20 atoms, 96 k-points): 47 s on 16 vCPUs (AMD EPYC)."]}}